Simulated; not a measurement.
{"formula": "CsAcSnSe3", "space_group": "P2_1/m", "property": "orbital make-up of the electronic states", "method": {"name": "r²SCAN+rVV10, with Löwdin's projections of the states", "program": "our DFT code", "known_error": "In our tests on 61 crystals, our DFT code and VASP agreed within 0.05 eV on a centre and 1 point on a share nine times in ten, but another choice of orbitals often changes a share by 10 to 60% of itself, and typically moves a centre by 0.1 eV, or by 0.3 for an early metal's d and 0.7 for a metal's p."}, "notes": ["Our DFT code projects the states on free atoms' orbitals, made orthogonal by Löwdin's method, and our own script averages over energy, so counts and shares are approximate.", "A shell's centre is the mean energy of the middle 80% of its filled states, over all its element's atoms, and its marks are the means around their 10% and 90% points. Its count includes its share of the bonds, so a formally empty shell has one too.", "Energies are from the valence-band top, and states are counted down to −12 eV, or −17 for Cs 5p, Ac 6d, Sn 5s, Sn 5p and Se 4p. A shell may have gaps between its marks, so its centre is a mean and needn't be a level. Weight in a distant band can pull a mark far out, and the centre too.", "The shares of the highest filled and the lowest empty state are means over any states that are degenerate with them. Those within 0.3 eV can differ, since a flatter band nearby can outweigh that state.", "The rest of the states lies in shells that aren't named, such as most elements' outer s, or in no orbital, as between the atoms. Most metals' empty p shells aren't projected on, so their neighbours' counts and shares take in part of that weight.", "The empty d shell of Cs isn't projected on, so the other atoms' shares take in part of that weight.", "The d shell of Ac is wide enough to take in part of the neighbours' states, so its weight in the filled states can be too high.", "The f shell of Ac is empty in the free atom, so its count is mixed in from other states, and its weight in the filled states depends much on the projection.", "These states are calculated without spin–orbit coupling, which would split Cs 5p, Se 4p and Sn 5p.", "The remaining notes are on the crystal's structure and ground state.", "The gap in r²SCAN+rVV10 is typically 20 to 30% too narrow, by our tests."], "structure": {"cell": {"a": 9.237, "b": 4.385, "c": 11.969, "beta": 106.84}, "sites": [["Cs", "2e", 0.2528, 0.25, 0.2874], ["Ac", "2e", 0.6565, 0.25, 0.1519], ["Sn", "2e", 0.1304, 0.25, 0.5605], ["Se", "2e", 0.0911, 0.25, 0.77], ["Se", "2e", 0.5858, 0.25, 0.8856], ["Se", "2e", 0.673, 0.25, 0.418]], "relaxed_in": "r²SCAN+rVV10", "starting_structure": "a calculated one from the Alexandria database"}, "values": {"filled_shells": {"Cs 5p": {"electrons_per_atom": 6.0, "centre_eV": -8.41, "lower_mark_eV": -8.6, "upper_mark_eV": -8.2}, "Ac 6d": {"electrons_per_atom": 1.8, "centre_eV": null, "lower_mark_eV": null, "upper_mark_eV": -1.3}, "Ac 5f": {"electrons_per_atom": 0.4, "centre_eV": -2.09, "lower_mark_eV": -9.3, "upper_mark_eV": -0.8}, "Sn 5s": {"electrons_per_atom": 1.7, "centre_eV": -5.89, "lower_mark_eV": -9.6, "upper_mark_eV": -0.6}, "Sn 5p": {"electrons_per_atom": 2.0, "centre_eV": null, "lower_mark_eV": null, "upper_mark_eV": -0.9}, "Se 4p": {"electrons_per_atom": 4.7, "centre_eV": -1.83, "lower_mark_eV": -3.7, "upper_mark_eV": -0.9}}, "shares_within_0.3_eV_of_the_valence_band_top_percent": {"Se 4p": 55, "Sn 5s": 25, "Sn 5p": 10, "Ac 6d": 4, "Ac 5f": 2, "the rest": 4}, "shares_within_0.3_eV_of_the_conduction_band_bottom_percent": {"Sn 5p": 55, "Se 4p": 17, "Sn 5s": 12, "Ac 5f": 2, "Ac 6d": 1, "the rest": 13}, "shares_of_the_highest_filled_state_percent": {"Se 4p": 57, "Sn 5s": 26, "Sn 5p": 8, "Ac 6d": 3, "Ac 5f": 2, "the rest": 4}, "shares_of_the_lowest_empty_state_percent": {"Sn 5p": 56, "Se 4p": 14, "Sn 5s": 10, "Ac 5f": 2, "Ac 6d": 1, "the rest": 18}}, "ground_state": {"method": "r²SCAN+rVV10", "program": "our DFT code", "energy_above_hull_meV_per_atom": 42, "magnetic_order": "none"}, "notes_on_the_results": {"notes": ["Part of Ac 6d lies far down, among the s bands, which pull its lower mark down to −12.0 eV, and can pull its centre too, which comes out at −3.45 eV, so neither is given as a value.", "Part of Sn 5p lies far down, among the s bands, which pull its lower mark down to −10.9 eV, and can pull its centre too, which comes out at −3.44 eV, so neither is given as a value.", "The highest energy at which Cs 5p holds most of the states is −8.18 eV, and the next band begins 0.90 eV above that."]}, "run_times": {"this_property": ["Our DFT code, r²SCAN+rVV10 single point with density of states (12 atoms, 54 k-points, 455-point k-mesh for the density of states): 43 s on 16 vCPUs (AMD EPYC)."]}}